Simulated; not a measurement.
{"formula": "Sc2NiPt9", "space_group": "P4/mmm", "property": "Bader charges", "method": {"name": "r²SCAN, with Bader's analysis of the density", "program": "our DFT code", "known_error": "In our tests on over 100 crystals, our DFT code's and VASP's mean charges of an element differed by 0.01 e in the median, and by about 0.3 e at most, in perchlorates, where our DFT code's match a calculation with all the electrons."}, "notes": ["Sites are numbered by element in the order of the structure's list, and are given only where an element's atoms differ by 0.05 e or more.", "A Bader charge is not an oxidation state: in a salt it's usually smaller, and in an alloy it also counts how the atoms share the space.", "Our own script averages the atoms' charges, and gives any maximum of the density on a bond between two like atoms of a non-metal or metalloid to those atoms.", "Electrons between the atoms, as in an electride, count as an atom's unless the density has a maximum there.", "The values leave out spin–orbit coupling.", "The remaining notes are on the crystal's structure and ground state.", "r²SCAN can give a metal moments that are too large, or that the real one lacks, and can choose the wrong order."], "values": {"mean_charges_e": {"Sc": 1.71, "Ni": 0.6, "Pt": -0.45}, "charges_of_unlike_sites_e": {"Pt1": -0.25, "Pt2": -0.55, "Pt3": -0.56, "Pt4": -0.39}, "mean_basin_volumes_Å3": {"Sc": 9.0, "Ni": 10.2, "Pt": 17.3}}, "structure": {"cell": {"a": 3.939, "c": 11.845}, "sites": [["Sc", "2g", 0, 0, 0.3289], ["Ni", "1a", 0, 0, 0], ["Pt", "1c", 0.5, 0.5, 0], ["Pt", "2e", 0, 0.5, 0.5], ["Pt", "2h", 0.5, 0.5, 0.3311], ["Pt", "4i", 0, 0.5, 0.1614]], "relaxed_in": "r²SCAN", "starting_structure": "a calculated one from the Alexandria database"}, "ground_state": {"method": "r²SCAN", "program": "our DFT code", "energy_above_hull_meV_per_atom": 19, "magnetic_order": "antiferromagnetic"}, "run_times": {"this_property": ["Our DFT code, r²SCAN single point with Bader charges (24 atoms, 280 k-points, spin-polarised): 6.6 min on 32 vCPUs (Intel Xeon)."]}}